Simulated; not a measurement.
{"formula": "Ni2GeSi", "space_group": "Pmn2_1", "property": "electric field gradients and quadrupole couplings", "method": {"name": "r²SCAN", "program": "our DFT code", "known_error": "In our tests on 74 crystals, 83 quadrupole couplings of various elements lay typically 10% from the measured ones, and within 25% four times in five, though small ones can be far off."}, "notes": ["The gradients are for atoms at rest. Vzz is the tensor's principal value of largest size. A coupling is the size of eQVzz/h, for the isotope's tabulated quadrupole moment Q (Stone, IAEA, INDC(NDS)-0833, 2021). A site's number counts its element's sites in the structure's order."], "caution": "Some of these results are doubtful; see the notes after them.", "structure": {"cell": {"a": 3.365, "b": 5.26, "c": 5.691}, "sites": [["Ni", "2a", 0, 0.2319, 0], ["Ni", "2a", 0, 0.7556, 0.1206], ["Ge", "2a", 0, 0.5643, 0.7282], ["Si", "2a", 0, 0.0655, 0.3945]], "relaxed_in": "r²SCAN", "starting_structure": "a calculated one from the Open Quantum Materials Database"}, "values": {"sites": {"Ni1": {"Vzz_1e21_V_per_m2": -1.52, "asymmetry": 0.07, "isotope": "61Ni", "quadrupole_coupling_size_MHz": 5.95, "highest_NQR_line_MHz": 2.98}, "Ni2": {"Vzz_1e21_V_per_m2": 1.16, "asymmetry": 0.77, "isotope": "61Ni", "quadrupole_coupling_size_MHz": 4.56, "highest_NQR_line_MHz": 2.5}, "Ge": {"Vzz_1e21_V_per_m2": -5.95, "asymmetry": 0.67, "Vzz_axis": "towards a neighbouring Ni", "isotope": "73Ge", "quadrupole_coupling_size_MHz": 28.2, "highest_NQR_line_MHz": 4.52}, "Si": {"Vzz_1e21_V_per_m2": 2.33, "asymmetry": 0.94}}}, "ground_state": {"method": "r²SCAN", "program": "our DFT code", "energy_above_hull_meV_per_atom": 36, "magnetic_order": "none"}, "notes_on_the_results": {"notes": ["By Löwdin's projections, Ge's p orbital along the axis of Vzz holds 1.05 electrons, and the two across it 0.95 each on average. These counts move charge from anions to cations, so they compare only between sites with like neighbours, and to about 0.03 electron. In our tests an imbalance of under 0.2 electron followed the gradient poorly.", "The gradient at Ni1 and Ni2 is less sure than the known error says. In our repeats of gradients over 0.3 × 10²¹ V/m² that passed our other checks, our DFT code's and VASP's sizes differed by over a quarter at 17 of 48 sites of Ni and 12 of 44 of Ir, against 4% of all others.", "At Ni1, Ni2 and Si, a coarser mesh of k-points may change the gradient by up to a quarter, or by 0.04 × 10²¹ V/m² where it is small.", "Where the asymmetry is near 1, Vzz's sign and axis say little."]}, "run_times": {"this_property": ["Our DFT code, r²SCAN single point with electric field gradients, 2 runs (8 atoms): 22 s (3,740 k-points) and 24 s (1,872 k-points) on 16 vCPUs (AMD EPYC).", "Our DFT code, r²SCAN single point (8 atoms, 840 k-points): 46 s on 4 vCPUs (AMD EPYC).", "Together these used 15 vCPU-minutes."]}}